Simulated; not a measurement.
{"formula": "SrZr4(PO4)6", "space_group": "R-3", "property": "point defect", "of": {"defect": "interstitial O"}, "method": {"name": "r²SCAN supercell at one k-point, searched from several starting structures in PBEsol, corrected for its size, and set against HSE06's band edges", "program": "VASP 6.6.1, with our DFT code for the band edges and the permittivity, and pydefect 0.10.1 for the correction"}, "notes": ["Charges from +2 to −2 were calculated, in a supercell of 105 atoms whose images lie 9.3 Å apart. There, at one mean-value k-point, away from Γ, VASP relaxed 19 defect structures with PBEsol, and then, with r²SCAN, the best at each charge that the defect held. A relaxation stops, often at its first step in the second functional, once it is predicted to gain under 4 meV more in the first or 8 meV in the second, and that gain is counted. One that runs out of steps may have up to 50 meV left. The size correction (after Kumagai and Oba) uses a static permittivity of 8.9 to 11.9 by axis.", "Each charge's spin was chosen at a k-point that splits degenerate levels, and in PBEsol unless another came close there, so a higher one may be the true one. Only its likeliest places were calculated, so a lower one may have been missed. Only the nearest neighbours are listed, so longer bonds may be left out.", "The remaining notes are on the crystal's structure and ground state.", "The gap in r²SCAN is typically 20 to 30% too narrow, by our tests."], "caution": "Some of these results are doubtful; see the notes after them.", "values": {"stable_charges": null, "transition_levels": null, "formation_energy_with_fermi_level_at_valence_band_top_eV": null, "formation_energy_with_fermi_level_in_mid_gap_eV": null}, "structure": {"cell": {"a": 8.738, "c": 23.458}, "sites": [["Sr", "3a", 0, 0, 0], ["Zr", "6c", 0, 0, 0.1496], ["Zr", "6c", 0, 0, 0.3559], ["P", "18f", 0.0083, 0.2907, 0.7476], ["O", "18f", 0.0025, 0.1822, 0.0881], ["O", "18f", 0.0035, 0.8086, 0.1972], ["O", "18f", 0.0568, 0.2201, 0.4029], ["O", "18f", 0.0652, 0.2187, 0.6975]], "relaxed_in": "r²SCAN", "starting_structure": "a calculated one from the Materials Project"}, "ground_state": {"method": "r²SCAN", "program": "our DFT code", "energy_above_hull_meV_per_atom": 0, "magnetic_order": "none"}, "notes_on_the_results": {"notes": ["The band edges are HSE06's, by our DFT code, 6.4 eV apart. Aligned by the mean electrostatic potential, HSE06's valence-band top lies 0.81 eV below r²SCAN's, and its conduction-band bottom 0.39 eV above r²SCAN's, whose gap is 5.21 eV with the supercell's settings. Unless it is said below, a deep level stays put while those edges move, so its depth changes by that edge's shift.", "The defect's levels aren't settled, since at a charge of −2 a run didn't finish or didn't settle.", "The study goes on without counting those runs of the defect, so none of the numbers below is settled. As the Fermi level rises through the gap, the defect's charge goes from +2 to +1, then 0, then −2. (+2/+1) lies 0.05 eV above the valence-band top and 6.36 eV below the conduction-band bottom. (+1/0) lies 1.61 eV above the valence-band top and 4.80 eV below the conduction-band bottom. (0/−2) lies 2.97 eV above the valence-band top and 3.44 eV below the conduction-band bottom. It takes more than one electron at once (negative U), and there the charge −1 lies 0.33 eV higher. But one of the defect's orbitals is on the border between those that move with their band edge and those that don't, which leaves its level (+2/+1) unsettled.", "At a charge of −2, it has 1 P at 1.66 Å and 2 Zr at 2.21 to 2.27 Å, and one O atom has moved 1.1 Å away from it. At a charge of 0, it has 1 O at 1.51 Å. At a charge of +1, with one unpaired electron and 68% of the atoms' spin on one O, it has 1 O at 1.35 Å. At a charge of +2, it has 1 O at 1.39 Å.", "Formation energy, not settled: 2.69 eV with the Fermi level in mid-gap (1.50 eV at the valence-band top and −3.73 eV at the conduction-band bottom), under the conditions of growth that favour the defect most, with a chemical potential, counted from the element at 0 K, of −1.10 eV for O, in equilibrium with O₂ gas at 1000 K and 1 bar. Under the conditions that favour it least, it costs 2.46 eV more. Where the energy is below zero, the defect would form until it had moved the Fermi level.", "At a charge of −1 the defect can capture a hole from the valence-band top, which frees 3.30 eV. Its luminescence isn't settled, since its levels aren't, so these numbers are only for information. The atoms then rearrange, by 20.2 amu^½ Å in mass-weighted distance, and give 2.81 eV to phonons, so the emission peaks at 0.49 eV. Of that relaxation, 0.34 eV is the correction for the cell's size, mostly for the ions' polarisation beyond it. The motion and its forces are only those within the cell. An atom moves by 1.5 Å or more, so that distance is too long if a like site lies nearer. By the forces that set off that motion, the phonons' mean energy is 26 meV, and so the Huang–Rhys factor is 110. That makes the band 0.63 eV wide at half its height in the cold, and 0.93 eV at 300 K. The two states' parabolas cross 0.02 eV up, which is the classical barrier to capture without light. Any error in HSE06's gap passes into these energies. This capture is at the level (0/−1), 3.30 eV above the valence-band top and 3.11 eV below the conduction-band bottom. That isn't among the levels above, since the state at a charge of −1 misses being stable by 0.33 eV where it comes nearest. In that state, with one unpaired electron and 89% of the atoms' spin on two O, it has 1 P at 1.78 Å, 1 O at 2.00 Å and 1 Zr at 2.08 Å, and one O atom has moved 0.9 Å away from it.", "At a charge of −2 at least one starting structure didn't settle, or rearranged the whole cell, and is left out. That near the valence-band top, and at so high a charge, (+2/+1) may not lie in the gap at all, given the error of the correction for the cell's size."], "on_the_method": {"known_error": "This sort of defect wasn't checked systematically, but donors' levels deeper than 0.1 eV were 0.4 eV from measured ones on average, and anion vacancies' 0.6 eV; formation energies were 0.5 eV off for Schottky and Frenkel pairs, nearly all in halides, and a like calculation of neutral oxygen vacancies was 0.8 eV off."}}, "run_times": {"this_property": ["Our DFT code, r²SCAN single point (35 atoms, 25 k-points): 13 s on 4 vCPUs (AMD EPYC).", "Our DFT code, HSE06 single point with band energies (35 atoms, 16 k-points, bands at 1 k-point): 96 s on 16 vCPUs (AMD EPYC).", "Our DFT code, r²SCAN single point with band energies (35 atoms, 50 k-points, bands at 4 k-points): 13 s on 16 vCPUs (AMD EPYC).", "Our DFT code, r²SCAN DFPT Γ-point phonons, permittivity and Born charges with their ground state (35 atoms, 25 k-points, further k-points of its own for the field's response): 83 s on 16 vCPUs (AMD EPYC).", "pydefect, finite-size charge corrections, 16 runs: 2 to 4 s each on 4 vCPUs, summing to 37 s.", "Its runs, timed or not, include those on the perfect crystal, and any on an element, but not those behind its hull of competing phases."]}}